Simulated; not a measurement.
{"formula": "Tb2Ti2O7", "space_group": "Fd-3m", "property": "orbital make-up of the electronic states", "method": {"name": "r²SCAN, with Löwdin's projections of the states", "program": "our DFT code", "known_error": "In our tests on 61 crystals, our DFT code and VASP agreed within 0.05 eV on a centre and 1 point on a share nine times in ten, but another choice of orbitals often changes a share by 10 to 60% of itself, and typically moves a centre by 0.1 eV, or by 0.3 for an early metal's d and 0.7 for a metal's p."}, "notes": ["Our DFT code projects the states on free atoms' orbitals, made orthogonal by Löwdin's method, and our own script averages over energy, so counts and shares are approximate.", "A shell's centre is the mean energy of the middle 80% of its filled states, over all its element's atoms, and its marks are the means around their 10% and 90% points. Its count includes its share of the bonds, so a formally empty shell has one too.", "What a shell has below the lowest energy that is counted, as in the 2s bands of N, O and F, is left out, so its count can be short.", "Energies are from the valence-band top, and states are counted down to −12 eV. A shell may have gaps between its marks, so its centre is a mean and needn't be a level. Weight in a distant band can pull a mark far out, and the centre too.", "The shares of the highest filled and the lowest empty state are means over any states that are degenerate with them. Those within 0.3 eV can differ, since a flatter band nearby can outweigh that state.", "The rest of the states lies in shells that aren't named, such as most elements' outer s, or in no orbital, as between the atoms. Most metals' empty p shells aren't projected on, so their neighbours' counts and shares take in part of that weight.", "The d shell of Tb is wide enough to take in part of the neighbours' states, so its weight in the filled states can be too high.", "The remaining notes are on the crystal's structure and ground state.", "A real form can lie above another if it is made at high pressure or temperature. DFT can also misrank two forms, as r²SCAN puts rutile above anatase, and hcp Co above bcc.", "Tb is calculated as trivalent, with its 4f electrons held in the core, so their moment and levels are left out. Its PAW file is pslibrary's, regenerated with an added f projector that was set by agreement with VASP.", "Tb's filled 4f level can really lie above the anions' bands, and narrow the gap greatly.", "The gap in r²SCAN is usually too narrow, unless a real 4f level lies inside it."], "structure": {"origin_choice": 2, "cell": {"a": 10.119}, "sites": [["Tb", "16c", 0, 0, 0], ["Ti", "16d", 0.5, 0.5, 0.5], ["O", "8a", 0.125, 0.125, 0.125], ["O", "48f", 0.4208, 0.125, 0.125]], "relaxed_in": "r²SCAN", "starting_structure": "a calculated one from the Materials Project"}, "values": {"filled_shells": {"Tb 5d": {"electrons_per_atom": 1.2, "centre_eV": -2.94, "lower_mark_eV": -4.1, "upper_mark_eV": -1.1}, "Ti 3d": {"electrons_per_atom": 1.9, "centre_eV": -3.14, "lower_mark_eV": -4.2, "upper_mark_eV": -1.3}, "O 2p": {"electrons_per_atom": 4.9, "centre_eV": -2.21, "lower_mark_eV": -4.0, "upper_mark_eV": -0.6}}, "shares_within_0.3_eV_of_the_valence_band_top_percent": {"O 2p": 96, "Ti 3d": 1, "Tb 5d": 1, "the rest": 2}, "shares_within_0.3_eV_of_the_conduction_band_bottom_percent": {"Ti 3d": 89, "O 2p": 7, "Tb 5d": 2, "the rest": 2}, "shares_of_the_highest_filled_state_percent": {"O 2p": 97, "Tb 5d": 2, "the rest": 1}, "shares_of_the_lowest_empty_state_percent": {"Ti 3d": 95, "O 2p": 2, "Tb 5d": 2, "the rest": 1}}, "ground_state": {"method": "r²SCAN", "program": "our DFT code", "energy_above_hull_meV_per_atom": 16, "magnetic_order_without_4f_moments": "none"}, "notes_on_the_results": {"notes": ["The remaining notes are on the crystal's structure and ground state.", "The crystal lies 16 meV per atom above another structure of this formula, one from the Materials Project in space group P2_1."]}, "run_times": {"this_property": ["Our DFT code, r²SCAN single point with density of states (22 atoms, 5×5×5 k-mesh, 10×10×10 k-mesh for the density of states): 14 s on 16 vCPUs (AMD EPYC)."]}}